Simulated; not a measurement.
{"film": "Rh", "face": "Rh(111)", "precursor": "Rh(MeCp)(chd)", "co_reactants": ["NH3", "H2"], "abbreviations": {"MeCpH": "1-methylcyclopentadiene, C6H8", "MeCp": "methylcyclopentadienyl, C6H7", "chd": "1,3-cyclohexadiene, C6H8", "C6H6": "benzene, C6H6"}, "about": "A calculated cycle of thermal atomic layer deposition (ALD), in growth on one face of the film itself, so it says nothing of nucleation on another material. Its values are calculated, and use a measurement only where they say so. The precursor and the process may never have been tried, and volatility wasn't calculated. * marks an adsorbed species, (g) a gas and (s) a solid. Formulas show which atoms are joined, and no multiple bonds.", "caveat": "In rev-vdW-DF2's tests of this slab with Cl, CO and an adatom, a finer k-mesh than the energies' moved an energy of adsorption by up to 0.01 eV (0.6%), a wider cell (where the site was the same) by 0.04 eV (2.1%), and more held layers by 0.06 eV (3.0%), where the percentages are of those energies' mean size. The clean slab has no moment in rev-vdW-DF2, but r²SCAN+rVV10 has a magnetic state that is 3 meV an atom lower, which isn't used.", "series": ["Thermal ALD on Rh(111) with NH3 and then H2, in which the metal's precursor changes", "Thermal ALD on Rh(111) from Rh(MeCp)(chd), in which the co-reactant changes", "Thermal ALD from Rh(MeCp)(chd) and NH3 and then H2, in which the film or its face changes"], "conditions": "Rh(MeCp)(chd) at 10 Pa for 2 s, then NH3 at 100 Pa for 10 s, then H2 at 100 Pa for 10 s, each followed by 5 s in vacuum.", "method": {"slab": "The slab was cut from the crystal at rev-vdW-DF2's lattice (a = 3.811 Å), and is 6.6 Å thick, with its lowest 50% of atoms held.", "dft": "Plane-wave PAW DFT in our DFT code. Each adsorbed fragment and each step was calculated alone on a slab about 11 to 14 Å wide. Learned potentials proposed poses and paths, and rev-vdW-DF2 gave the structures and the adsorbates' harmonic vibrations. r²SCAN+rVV10, optB88-vdW and RPBE are single points on those. optB88-vdW is close kin to rev-vdW-DF2, so their agreement shows little. RPBE has no dispersion, and can leave a molecule unbound on those structures, which acts as a false barrier to its landing, so its kinetics means little for bulky precursors. r²SCAN+rVV10 would make this slab a magnet, so for states with a moment it ran without spin, and rev-vdW-DF2's change with spin was added. ", "network": "The steps were listed by rule: the loss of each ligand, the scissions of small fragments, chosen transfers of H and of ligands, and the ways to volatile products. A step outside that list may be faster. A metal complex or silane that any of our cycles doses is taken only in the pose in which it lands, even where a step makes it on the face. Some have a form that is lower by 0.2 to about 2 eV, so such a step can be far too slow. A larger ligand breaks down only by the one or two routes that a rough search with the learned potential PET-MAD found easiest, and takes H in one order. That choice matters: for one Ru precursor, adding other cycles' carbon fragments cut the growth 7 to 600 times, and the precursor's own deposition thousands of times.", "rates": "Harmonic transition-state theory, on the adsorbates' own modes less a saddle's lowest, with those under 50 cm⁻¹ raised to that, and ideal gases with their full entropy. There's no tunnelling, and equivalent paths count once. Diffusion and a molecule's landing in its adsorbed state are assumed to have no barrier. An atom joins or leaves a solid, with no barrier, as a bare adatom. On a flat face a lone one usually lies well above the solid, so the last ligand may leave more easily at a real step or island. A metal atom can also do so with one of the face's O, as at a kink, and in a further run with one halogen. Either can give etching, which may or may not be real. Where DFT's layers of a compound film's own elements, or of Al or Zn, gather into islands, atoms also pass straight between those and the solids, which can speed etching as well as growth, though a step's values are a lone adatom's. Other atoms first have to leave theirs.", "simulation": "Our own mean-field rate equations, with 15 sites a nm² and nothing fitted to measurements, ran from the clean face for up to 100 cycles. Residues can go on building up for thousands, so even a growth that isn't marked as still changing may later fall, or stop. By-products never return, one with a metal, Si or B but no C or H leaves no faster than its vapour pressure in that functional allows (where it isn't also a reactant, and the calculated solids and 100 Pa of O2 can make it up; RPBE's is often many powers of ten above the others', and can give false etching), and the face keeps its structure. In a cycle, residues stay on top and block the face, and a solid that their chemical potentials favour is only noted. The precursor was also run by itself, on the steps that all its cycles on this face share, and once more with its metal's carbides, nitrides, oxides and phosphides free to grow and one atomic layer of the film within reach. Any carbon of its own can also become graphite, with no barrier, in a third such run, and in no other. In those three its own O, and its N except on a nitride, are crowded as its other fragments are. No other solid has a surface of its own, so the model can miss the growth of an oxide that ends a real window. The cycles ended sooner only where they repeated exactly, or were very slow to integrate. Any others are marked as still changing if their deposit varied by over 5% plus 0.005 atoms a nm² in the last 30, unless they swing. A swing's mean can depend on the time steps. Bare foreign adatoms that are under 1e-20 a site name no solid, unless the face also holds islands of them, or bare carbon chains.", "crowding": "A fragment's binding weakens as in DFT's layers of it, or of one with the same two or more atoms other than H, and steeply beyond the densest, which a small cell can make too sharp for a large ligand. Any other, and NH3, is raised by the layer's spreading pressure times its van der Waals footprint, and if it's volatile by at most its binding. Any attraction in DFT's layers is left out, unless single atoms gather into islands. A gas with a calculated vapour pressure counts as volatile above 1e-4 Pa, a sharp switch that can itself start or stop the growth. Only this cycle's own layers lend their curves, so another cycle on this face may crowd the same fragment differently. A molecule that may lie on top of the layer takes almost no room, so one that evaporates slowly can pile up past a layer. A metal complex's saddle is raised as its reactants are, and any other by the mean of its two sides. There are no hydrogen bonds between unlike species, so NH3 and H2O are hindered too much. In 5678 of our rev-vdW-DF2 calculations of a fragment or a saddle in a layer of another, made after this rule was chosen, the mean rise was 0.52 eV, and 0.80 eV by this rule, whose mean error was 0.50 eV (77% of the rises' mean size). 40% of those layers were of O, CO, Cl or F, and 75% on pure metals. A full layer can jam, since a step's products need their whole size in it, which can give a false lack of growth. Growth can be very sensitive to those sizes: making one residue 7% smaller cut one cycle's a hundredfold, and giving fragments that differ only in H their own sizes, in place of one, moved some onsets by over 200 K, in several functionals alike. The model also assumes that H crowds only H, that bare metal atoms crowd only each other, that a co-reactant's own O, N, halogen, Si, B, Al or Zn species crowd only each other (but for O beside a halide or oxide precursor), and that all the rest crowd each other. In DFT's layers those groups do crowd each other. The assumption stands in for a real layer's defects and for reactions on top of it, so the groups' amounts can add up to more than a real face holds. One further run has a single group. Where a layer was calculated in two cells, and its lone fragment binds more strongly in the wider one than in the narrower, that gain is left out, as is any smaller repulsion."}, "checks_against_measurements": ["This model missed our pass mark against published processes (70% of each outcome right, and temperatures within 50 K, better than guessing their median and 75% in order). So did an earlier version, whose cases guided its changes. It ran at its own doses, on flat faces, and is fitted to no case, but wasn't built blind to any. Growth counted, self-limited or not, at any temperature that the paper tried, unless one foreign solid stayed favoured. The figures are rev-vdW-DF2's. Its new cases are too few for a pass. Of 6 processes that grew the metal, it grew it in 3, but all of those are just old cases with one more dose. In 6 that grew an oxide or a nitride, it grew no metal, but nothing else either. For 7 precursors, its temperatures of decomposition were a mean 219 K from the published ones (42% of the absolute temperature; +162 K with its sign), or 120 K (23%; +40 K) if their carbon can become graphite, against 85 K for guessing their median. Many of the published ones are only upper bounds, and one is disputed. On the old cases, which are no test of the changes, it grew the metal in 19 of the 24 that did (RPBE in 4, and rev-vdW-DF2 in 2 if every adsorbate crowds every other), and wrongly in 3 of the 11 that didn't. It was off by 78 K (16%; +58 K) in 18 lowest reported temperatures of growth, against 47 K for guessing, and by 267 K (50%; +255 K) in 8 of decomposition, or 126 K (24%; +37 K) with graphite, against 86 K. Temperatures outside 50 to 650 °C count as those ends, and without graphite 9 of the 15 precursors didn't decompose below 650 °C. Most of the processes that grew the metal burn the ligands of Ru, Rh or Ir, and none confirms the model's growth from a chloride, or of a silicide or an aluminide.", "Against the tabulated enthalpies of 26 whole reactions of 12 precursors (halides, carbonyls and RuO₄), for each molecule of precursor, the mean absolute error was 1.57 eV (47% of the mean size) in rev-vdW-DF2, 1.59 (47%) in r²SCAN+rVV10, 1.94 (57%) in optB88-vdW and 1.76 (52%) in RPBE. Every one was too far uphill in every method, so the methods' spread doesn't show this error. VASP repeated three of them in all but RPBE, and was a further 0.05 to 0.36 eV uphill (2% to 13% of the error). In rev-vdW-DF2, 93 differences between them of over 0.3 eV (5.1 on average) were 15% off, and 95% had the right sign. So rev-vdW-DF2 missed our pass mark (0.5 eV and 15%). For 3 that burn two precursors' ligands, the mean absolute error was 5.53 eV (8.9% of the mean size) in rev-vdW-DF2, 4.46 (7.1%) in r²SCAN+rVV10, 5.67 (9.1%) in optB88-vdW and 4.88 (7.8%) in RPBE. So rev-vdW-DF2 missed our pass mark (the same).", "Against 15 barriers of small molecules on Ru, Rh, Ir and NiAl, derived from measurements (three are those of functionals that match molecular beams, one of them RPBE), the mean absolute error was 0.41 eV (46% of the mean size) in rev-vdW-DF2, 0.50 (55%) in r²SCAN+rVV10, 0.35 (39%) in optB88-vdW and 0.16 (18%) in RPBE. On average rev-vdW-DF2 put the 7 from the gas 0.56 eV (77%) too low, the 5 splittings on the surface 0.29 eV (31%) too low and the 3 recombinations 0.28 eV (22%) too high. In rev-vdW-DF2, 29 differences between them of over 0.2 eV (0.87 on average) were 58% off, and 86% had the right sign. So rev-vdW-DF2 missed our pass mark (0.2 eV and 25%, with differences under 50% off and 85% right in sign). RPBE met it. Trends between faces are barely tested. No measured case had a halogen, a precursor or a large ligand, or was on Mo or a silicide.", "Against 9 binding energies of H, O and small molecules on Ru, Rh and Ir, derived from measurements, the mean absolute error was 0.33 eV (29% of the mean size) in rev-vdW-DF2, 0.49 (43%) in r²SCAN+rVV10, 0.33 (29%) in optB88-vdW and 0.29 (25%) in RPBE. In rev-vdW-DF2, all of them were too strong. RPBE's error is mostly that of NH₃ and two alkanes, which it binds too weakly or not at all. In rev-vdW-DF2, 7 differences between them of over 0.2 eV (0.61 on average) were 25% off, and 100% had the right sign. So rev-vdW-DF2 missed our pass mark (0.2 eV and 25%, with differences under 50% off and 85% right in sign). Trends between faces are barely tested. No measured case had a halogen, a precursor or a large ligand, or was on Mo or a compound."], "this_network": {"fragments": 79, "steps": {"with a saddle": 104, "with no saddle on their lowest proposed path": 1, "with an estimated top": 1}, "layers": 13}, "how_steps_are_given": "Each functional's list is the reaction energy and the barrier (electronic, in eV), and log10 of the rate constant per second at 200, 300 and 400 °C. All are for the bare face, and count from reactants that lie apart, so crowding changes them. A rate is the constant times each reactant's coverage, and a landing's is for one site at its dose's pressure. The bonds and the prefactor are rev-vdW-DF2's, and the prefactor goes with the electronic barrier at 300 °C. The lists of fastest steps rank only scissions, chosen transfers and desorption, and not additions or most other reverse steps, which may be faster.", "cycle": {"simulation": "rev-vdW-DF2's at 400 °C", "outcome": "self-limited growth", "its last cycle's balance for each Rh atom, to two figures, without traces but with side reactions, which an endless supply of gas can make huge": "Rh(MeCp)(chd)(g) + 13 NH3(g) → Rh(s) + 0.22 C6H6(g) + 11 HCN(g) + 21 H2(g) + 1.2 N2(g)", "route": "One closed route along that cycle's net flows, for one unit of Rh. Others run beside it, so its net reaction needn't be the balance. On balance this route takes up no H2.", "net": {"reaction": "Rh(MeCp)(chd)(g) + 12 NH3(g) → Rh(s) + 12 HCN(g) + 39/2 H2(g)", "electronic energy, and free energy at 200, 300 and 400 °C with each gas at 1 bar, in eV": {"rev-vdW-DF2": [25.45, 9.01, 6.52, 3.98], "r²SCAN+rVV10": [28.35, 11.91, 9.42, 6.88], "optB88-vdW": [24.07, 7.63, 5.14, 2.6], "RPBE": [23.82, 7.38, 4.89, 2.35]}, "agreement": "The functionals agree on the sign at 300 °C, where they differ by up to 4.53 eV, or 70% of its mean size.", "by_other_methods": {"about": "Enthalpy at 298 K, partly from measurement. The gases and the solid's free atoms are in each method, in Gaussians, with rev-vdW-DF2's vibrations. The atoms condense by their elements' measured enthalpies of sublimation (CRC Handbook, 2000), and a compound forms from its elements in rev-vdW-DF2. It has no spin–orbit coupling, whose lowering of a heavy atom would put deposition further downhill. No rate or simulation uses it. Against the tabulated enthalpies of 12 reductions of gaseous halides and oxides by H₂, the mean absolute error was 0.46 eV (20% of the mean size) in ωB97M-V, 0.55 (23%) in ωB97M(2) and 0.35 (15%) in CCSD(T). So ωB97M-V missed our pass mark (0.5 eV and 15%). On the 26 reactions by which the slabs' methods were checked, the mean absolute error was 0.72 eV (21% of the mean size) in ωB97M-V, 0.85 (25%) in ωB97M(2) and 0.32 (9.4%) in CCSD(T). On the 3 that burn ligands, the mean absolute error was 1.68 eV (2.7% of the mean size) in ωB97M-V, 1.68 (2.7%) in ωB97M(2) and 0.32 (2.1%) in CCSD(T) (on the 1 that gave a value). No scored case had Rh or Ir.", "enthalpy_at_25_°C_eV": {"CCSD(T)": 19.97, "ωB97M-V": 21.19, "ωB97M(2)": 20.87}}}, "doses": [{"dose": "Rh(MeCp)(chd)", "sum": "Rh(MeCp)(chd)(g) → Rh(s) + CCHCHCHC* + 7/4 CCHCHC* + 17/4 H2(g)", "steps": [{"step": "Rh(MeCp)(chd)(g) → Rh(MeCp)(chd)*", "rev-vdW-DF2": [-1.35, 0.0, 3.7, 3.7, 3.6], "r²SCAN+rVV10": [-1.73, 0.0, 3.7, 3.7, 3.6], "optB88-vdW": [-1.36, 0.0, 3.7, 3.7, 3.6], "RPBE": [0.51, 0.51, -6.1, -5.1, -4.3]}, {"step": "Rh(MeCp)(chd)* → Rh(cyclo[C(CH2)CHCHCHCH])(chd)* + H*", "rev-vdW-DF2": [-2.24, 0.35, 10.3, 10.7, 11.1], "r²SCAN+rVV10": [-2.54, 0.31, 10.7, 11.1, 11.4], "optB88-vdW": [-2.16, 0.45, 9.2, 9.9, 10.3], "RPBE": [-1.04, 0.53, 8.4, 9.1, 9.7], "bonds_at_the_saddle": "C–H 1.43 Å", "log10_prefactor": 13.8}, {"step": "Rh(cyclo[C(CH2)CHCHCHCH])(chd)* → Rh(chd)* + cyclo[C(CH2)CHCHCHCH]*", "note": "Its lowest proposed path had no saddle. Any further barrier is the height of a pose on that path over the lowest one.", "rev-vdW-DF2": [-0.29, 0.21, 10.7, 11.1, 11.3], "r²SCAN+rVV10": [-0.23, 0.2, 10.8, 11.1, 11.4], "optB88-vdW": [-0.29, 0.21, 10.7, 11.1, 11.3], "RPBE": [-0.85, 0.18, 11.0, 11.3, 11.6], "log10_prefactor": 12.9}, {"step": "Rh(chd)* → Rh(cyclo[CH2CHCHCHCHCH])* + H*", "rev-vdW-DF2": [-0.45, 0.58, 6.8, 7.7, 8.3], "r²SCAN+rVV10": [-0.64, 0.51, 7.5, 8.3, 8.8], "optB88-vdW": [-0.33, 0.63, 6.2, 7.2, 7.9], "RPBE": [0.3, 1.04, 1.8, 3.5, 4.8], "bonds_at_the_saddle": "C–H 1.18 Å", "log10_prefactor": 12.7}, {"step": "Rh(cyclo[CH2CHCHCHCHCH])* → Rh* + cyclo[CH2CHCHCHCHCH]*", "note": "Its top is the highest of several saddles.", "rev-vdW-DF2": [-0.04, 0.8, 4.4, 5.8, 6.9], "r²SCAN+rVV10": [-0.05, 0.88, 3.5, 5.1, 6.2], "optB88-vdW": [-0.01, 0.79, 4.4, 5.9, 6.9], "RPBE": [0.1, 0.73, 5.1, 6.4, 7.3], "bonds_at_the_saddle": "Rh–C 2.10 Å", "log10_prefactor": 12.8}, {"step": "cyclo[CH2CHCHCHCHCH]* → C6H6* + H*", "rev-vdW-DF2": [-0.6, 0.34, 10.4, 10.8, 11.2], "r²SCAN+rVV10": [-0.66, 0.33, 10.4, 10.9, 11.2], "optB88-vdW": [-0.53, 0.43, 9.5, 10.1, 10.5], "RPBE": [-0.47, 0.44, 9.3, 10.0, 10.4], "bonds_at_the_saddle": "C–H 1.51 Å", "log10_prefactor": 13.8}, {"step": "cyclo[C(CH2)CHCHCHCH]* → cyclo[C(CH)CHCHCHCH]* + H*", "rev-vdW-DF2": [0.47, 0.96, 4.2, 5.7, 6.8], "r²SCAN+rVV10": [0.44, 0.96, 4.2, 5.7, 6.8], "optB88-vdW": [0.59, 1.08, 2.9, 4.7, 5.9], "RPBE": [0.59, 1.08, 2.9, 4.7, 5.9], "bonds_at_the_saddle": "C–H 1.65 Å", "log10_prefactor": 14.2}, {"step": "C6H6* → cyclo[CCHCHCHCHCH]* + H*", "rev-vdW-DF2": [0.63, 1.13, 3.0, 4.9, 6.2], "r²SCAN+rVV10": [0.56, 1.11, 3.2, 5.1, 6.4], "optB88-vdW": [0.72, 1.22, 2.1, 4.1, 5.5], "RPBE": [0.7, 1.21, 2.2, 4.2, 5.6], "bonds_at_the_saddle": "C–H 1.72 Å", "log10_prefactor": 14.8}, {"step": "cyclo[C(CH)CHCHCHCH]* → cyclo[C(C)CHCHCHCH]* + H*", "rev-vdW-DF2": [-0.03, 0.57, 8.2, 9.1, 9.7], "r²SCAN+rVV10": [-0.13, 0.51, 8.8, 9.6, 10.1], "optB88-vdW": [0.06, 0.65, 7.3, 8.4, 9.1], "RPBE": [0.05, 0.63, 7.5, 8.5, 9.2], "bonds_at_the_saddle": "C–H 1.58 Å", "log10_prefactor": 14.1}, {"step": "cyclo[CCHCHCHCHCH]* → cyclo[CCCHCHCHCH]* + H*", "rev-vdW-DF2": [0.38, 1.03, 4.0, 5.8, 7.1], "r²SCAN+rVV10": [0.47, 1.14, 2.8, 4.8, 6.2], "optB88-vdW": [0.28, 0.94, 5.0, 6.6, 7.8], "RPBE": [-0.12, 0.56, 9.0, 9.9, 10.6], "bonds_at_the_saddle": "C–H 1.47 Å", "log10_prefactor": 14.8}, {"step": "cyclo[CCCHCHCHCH]* → CCHCHCHCHC*", "rev-vdW-DF2": [-0.56, 0.77, 5.6, 6.9, 7.9], "r²SCAN+rVV10": [-0.77, 0.78, 5.4, 6.8, 7.8], "optB88-vdW": [-0.36, 0.84, 4.8, 6.3, 7.3], "RPBE": [-0.05, 0.8, 5.2, 6.6, 7.6], "bonds_at_the_saddle": "C–C 1.95 Å", "log10_prefactor": 13.7}, {"step": "cyclo[C(C)CHCHCHCH]* → cyclo[C(C)CCHCHCH]* + H*", "rev-vdW-DF2": [0.6, 1.14, 3.0, 4.9, 6.2], "r²SCAN+rVV10": [0.61, 1.19, 2.4, 4.4, 5.8], "optB88-vdW": [0.59, 1.13, 3.1, 5.0, 6.3], "RPBE": [0.45, 1.01, 4.3, 6.0, 7.2], "bonds_at_the_saddle": "C–H 1.63 Å", "log10_prefactor": 14.9}, {"step": "cyclo[C(C)CCHCHCH]* → CCHCHCHCC*", "rev-vdW-DF2": [-0.41, 0.73, 6.2, 7.6, 8.5], "r²SCAN+rVV10": [-0.42, 0.79, 5.5, 7.0, 8.0], "optB88-vdW": [-0.47, 0.71, 6.4, 7.7, 8.6], "RPBE": [-0.63, 0.57, 7.9, 9.0, 9.7], "bonds_at_the_saddle": "C–C 1.94 Å", "log10_prefactor": 13.9}, {"step": "CCHCHCHCHC* → CCHCHCCHC* + H*", "rev-vdW-DF2": [0.15, 0.88, 6.1, 7.5, 8.4], "r²SCAN+rVV10": [0.08, 0.96, 5.3, 6.8, 7.8], "optB88-vdW": [0.28, 0.93, 5.6, 7.1, 8.1], "RPBE": [0.29, 0.82, 6.7, 8.0, 8.9], "bonds_at_the_saddle": "C–H 1.54 Å", "log10_prefactor": 15.2}, {"step": "CCHCHCCHC* → CHCCHCHC* + C*", "times": "1/4", "rev-vdW-DF2": [0.24, 1.34, -0.4, 2.0, 3.8], "r²SCAN+rVV10": [0.23, 1.43, -1.3, 1.3, 3.1], "optB88-vdW": [0.16, 1.23, 0.8, 3.0, 4.6], "RPBE": [0.08, 1.16, 1.5, 3.6, 5.1], "bonds_at_the_saddle": "C–C 2.15 Å", "log10_prefactor": 13.8}, {"step": "CCHCHCCHC* → CCHCHC* + CHC*", "times": "3/4", "rev-vdW-DF2": [0.28, 1.46, -1.2, 1.5, 3.3], "r²SCAN+rVV10": [0.19, 1.47, -1.3, 1.4, 3.2], "optB88-vdW": [0.33, 1.51, -1.7, 1.0, 2.9], "RPBE": [0.28, 1.5, -1.6, 1.1, 3.0], "bonds_at_the_saddle": "C–C 1.95 Å", "log10_prefactor": 14.3}, {"step": "CCHCHCHCC* → CCHCHCHC* + C*", "rev-vdW-DF2": [-0.44, 0.83, 4.7, 6.1, 7.1], "r²SCAN+rVV10": [-0.67, 0.8, 4.9, 6.3, 7.3], "optB88-vdW": [-0.29, 0.92, 3.7, 5.3, 6.4], "RPBE": [-0.06, 0.98, 3.0, 4.7, 6.0], "bonds_at_the_saddle": "C–C 1.97 Å", "log10_prefactor": 13.4}, {"step": "CHCCHCHC* → CCHCHC* + CH*", "times": "1/4", "rev-vdW-DF2": [-0.42, 0.83, 4.2, 5.6, 6.7], "r²SCAN+rVV10": [-0.61, 0.8, 4.5, 5.9, 6.9], "optB88-vdW": [-0.27, 0.89, 3.6, 5.1, 6.3], "RPBE": [-0.22, 0.88, 3.6, 5.2, 6.3], "bonds_at_the_saddle": "C–C 2.35 Å", "log10_prefactor": 13.0}, {"step": "C* + H* → CH*", "times": "1/2", "rev-vdW-DF2": [-0.28, 0.74, 5.5, 6.9, 7.8], "r²SCAN+rVV10": [-0.17, 0.82, 4.7, 6.2, 7.3], "optB88-vdW": [-0.35, 0.74, 5.5, 6.9, 7.9], "RPBE": [-0.37, 0.73, 5.6, 7.0, 8.0], "bonds_at_the_saddle": "C–H 1.61 Å", "log10_prefactor": 13.4}, {"step": "CHC* + CH* → CHCHC*", "times": "3/4", "rev-vdW-DF2": [0.07, 1.21, 0.1, 2.3, 3.9], "r²SCAN+rVV10": [0.16, 1.35, -1.4, 1.2, 2.9], "optB88-vdW": [0.0, 1.17, 0.5, 2.7, 4.2], "RPBE": [0.01, 1.19, 0.3, 2.5, 4.1], "bonds_at_the_saddle": "C–C 2.00 Å", "log10_prefactor": 13.0}, {"step": "CHCHC* + C* → CCHCHC*", "times": "3/4", "rev-vdW-DF2": [-0.54, 0.99, 2.3, 4.2, 5.5], "r²SCAN+rVV10": [-0.39, 1.15, 0.7, 2.8, 4.3], "optB88-vdW": [-0.56, 1.0, 2.2, 4.1, 5.4], "RPBE": [-0.59, 0.99, 2.4, 4.2, 5.5], "bonds_at_the_saddle": "C–C 2.08 Å", "log10_prefactor": 12.9}, {"step": "2 H* → H2*, with no saddle by assumption", "times": "17/4", "note": "Many starts of H2* fell apart as they relaxed on the learned potential PET-MAD, so the simulation lets it split and rejoin with no saddle, beside any path that has one. DFT didn't test that.", "reaction_energy_eV": {"rev-vdW-DF2": 0.57, "r²SCAN+rVV10": 0.62, "optB88-vdW": 0.53, "RPBE": 0.53}}, {"step": "H2* → H2(g)", "times": "17/4", "rev-vdW-DF2": [0.47, 0.47, 9.4, 10.2, 10.7], "r²SCAN+rVV10": [0.65, 0.65, 7.4, 8.6, 9.3], "optB88-vdW": [0.39, 0.39, 10.3, 10.9, 11.3], "RPBE": [0.22, 0.22, 12.0, 12.3, 12.6], "log10_prefactor": 14.3}, {"step": "Rh* → Rh(s)", "reaction_energy_eV": {"rev-vdW-DF2": -1.55, "r²SCAN+rVV10": -1.62, "optB88-vdW": -1.47, "RPBE": -1.36}}]}, {"dose": "NH3", "sum": "CCHCHCHC* + 7/4 CCHCHC* + 12 NH3(g) → 12 HCN(g) + 61/4 H2(g)", "steps": [{"step": "CCHCHCHC* → CHCHCHC* + C*", "rev-vdW-DF2": [0.58, 1.68, -4.7, -1.6, 0.5], "r²SCAN+rVV10": [0.44, 1.68, -4.7, -1.7, 0.5], "optB88-vdW": [0.71, 1.69, -4.8, -1.8, 0.4], "RPBE": [0.76, 1.72, -5.2, -2.0, 0.2], "bonds_at_the_saddle": "C–C 2.31 Å", "log10_prefactor": 13.1}, {"step": "CHCHCHC* → CCHCHC* + H*", "rev-vdW-DF2": [-0.25, 0.33, 10.8, 11.2, 11.5], "r²SCAN+rVV10": [-0.31, 0.3, 11.0, 11.4, 11.7], "optB88-vdW": [-0.21, 0.38, 10.2, 10.7, 11.1], "RPBE": [-0.23, 0.36, 10.4, 10.9, 11.3], "bonds_at_the_saddle": "C–H 1.57 Å", "log10_prefactor": 14.1}, {"step": "CCHCHC* → CHCHC* + C*", "times": "11/4", "rev-vdW-DF2": [0.54, 1.53, -2.7, 0.0, 2.0], "r²SCAN+rVV10": [0.39, 1.54, -2.8, 0.0, 1.9], "optB88-vdW": [0.56, 1.56, -3.1, -0.3, 1.7], "RPBE": [0.59, 1.58, -3.3, -0.4, 1.6], "bonds_at_the_saddle": "C–C 2.08 Å", "log10_prefactor": 13.5}, {"step": "CHCHC* → CHC* + CH*", "times": "11/4", "rev-vdW-DF2": [-0.07, 1.14, 2.0, 4.1, 5.5], "r²SCAN+rVV10": [-0.16, 1.19, 1.5, 3.6, 5.1], "optB88-vdW": [0.0, 1.17, 1.7, 3.8, 5.2], "RPBE": [-0.01, 1.18, 1.6, 3.7, 5.2], "bonds_at_the_saddle": "C–C 2.00 Å", "log10_prefactor": 14.1}, {"step": "NH3(g) → NH3*", "times": "12", "rev-vdW-DF2": [-1.14, 0.0, 5.3, 5.2, 5.2], "r²SCAN+rVV10": [-1.26, 0.0, 5.3, 5.2, 5.2], "optB88-vdW": [-1.13, 0.0, 5.3, 5.2, 5.2], "RPBE": [-0.59, 0.0, 5.3, 5.2, 5.2]}, {"step": "CHC* → CH* + C*", "times": "11/4", "rev-vdW-DF2": [-0.45, 0.87, 3.6, 5.2, 6.3], "r²SCAN+rVV10": [-0.57, 0.85, 3.9, 5.4, 6.5], "optB88-vdW": [-0.45, 0.86, 3.7, 5.2, 6.3], "RPBE": [-0.42, 0.87, 3.6, 5.1, 6.3], "bonds_at_the_saddle": "C–C 2.29 Å", "log10_prefactor": 12.8}, {"step": "CH* → C* + H*", "times": "11/2", "rev-vdW-DF2": [0.28, 1.03, 3.5, 5.2, 6.4], "r²SCAN+rVV10": [0.17, 0.98, 3.9, 5.6, 6.8], "optB88-vdW": [0.35, 1.09, 2.8, 4.6, 5.9], "RPBE": [0.37, 1.1, 2.7, 4.5, 5.9], "bonds_at_the_saddle": "C–H 1.61 Å", "log10_prefactor": 14.2}, {"step": "NH3* + N* → NH2* + NH*", "times": "12", "rev-vdW-DF2": [0.05, 1.18, 1.1, 3.0, 4.3], "r²SCAN+rVV10": [0.06, 1.26, 0.1, 2.2, 3.7], "optB88-vdW": [0.04, 1.16, 1.2, 3.1, 4.4], "RPBE": [0.16, 1.21, 0.7, 2.6, 4.0], "bonds_at_the_saddle": "N–H 1.15 Å, N–H 1.61 Å", "log10_prefactor": 13.3}, {"step": "NH2* → NH* + H*", "times": "12", "rev-vdW-DF2": [-0.28, 0.91, 5.2, 6.6, 7.6], "r²SCAN+rVV10": [-0.34, 0.91, 5.1, 6.5, 7.6], "optB88-vdW": [-0.22, 0.98, 4.4, 6.0, 7.1], "RPBE": [-0.19, 1.01, 4.0, 5.7, 6.8], "bonds_at_the_saddle": "N–H 1.41 Å", "log10_prefactor": 14.6}, {"step": "NH* → H* + N*", "times": "24", "rev-vdW-DF2": [0.08, 1.17, 2.4, 4.3, 5.7], "r²SCAN+rVV10": [-0.01, 1.18, 2.2, 4.2, 5.6], "optB88-vdW": [0.15, 1.23, 1.8, 3.8, 5.3], "RPBE": [0.13, 1.2, 2.0, 4.0, 5.4], "bonds_at_the_saddle": "N–H 1.46 Å", "log10_prefactor": 14.6}, {"step": "C* + N* → CN*", "times": "12", "rev-vdW-DF2": [0.47, 1.88, -6.2, -2.8, -0.4], "r²SCAN+rVV10": [0.58, 2.05, -8.1, -4.3, -1.6], "optB88-vdW": [0.36, 1.87, -6.2, -2.8, -0.3], "RPBE": [0.3, 1.81, -5.5, -2.2, 0.2], "bonds_at_the_saddle": "C–N 1.84 Å", "log10_prefactor": 13.7}, {"step": "CN* + H* → HCN*", "times": "12", "rev-vdW-DF2": [-0.02, 0.82, 4.6, 6.1, 7.2], "r²SCAN+rVV10": [0.11, 0.87, 4.0, 5.6, 6.8], "optB88-vdW": [-0.05, 0.84, 4.4, 5.9, 7.0], "RPBE": [-0.04, 0.81, 4.6, 6.1, 7.2], "bonds_at_the_saddle": "C–H 1.44 Å", "log10_prefactor": 13.3}, {"step": "HCN* → HCN(g)", "times": "12", "rev-vdW-DF2": [1.53, 1.53, 0.9, 3.6, 5.5], "r²SCAN+rVV10": [1.79, 1.79, -1.9, 1.4, 3.6], "optB88-vdW": [1.42, 1.42, 2.1, 4.7, 6.4], "RPBE": [0.79, 0.79, 8.8, 10.2, 11.1], "log10_prefactor": 17.1}, {"step": "2 H* → H2*, with no saddle by assumption", "times": "61/4", "values": "as above"}, {"step": "H2* → H2(g)", "times": "61/4", "values": "as above"}]}]}, "competing_reactions": {"fastest_steps_of_each_reactant_and_ligand": {"Rh(MeCp)(chd)*": [{"step": "Rh(MeCp)(chd)* → Rh(cyclo[C(CH2)CHCHCHCH])(chd)* + H*", "values": "as above"}, {"step": "Rh(MeCp)(chd)* → Rh(chd)* + (MeCp)*", "note": "Its top isn't a converged saddle, but is held where a learned potential's was.", "rev-vdW-DF2": [-2.11, 0.34, 8.5, 9.1, 9.5], "r²SCAN+rVV10": [-2.26, 0.36, 8.3, 8.9, 9.4], "optB88-vdW": [-2.11, 0.34, 8.5, 9.1, 9.6], "RPBE": [-1.68, 0.43, 7.6, 8.4, 8.9], "log10_prefactor": 12.1}, {"step": "Rh(MeCp)(chd)* → Rh(cyclo[CH2CHCHCHCHCH])(MeCp)* + H*", "rev-vdW-DF2": [-2.38, 0.72, 6.3, 7.4, 8.2], "r²SCAN+rVV10": [-2.69, 0.77, 5.7, 7.0, 7.8], "optB88-vdW": [-2.24, 0.74, 6.1, 7.3, 8.1], "RPBE": [-0.91, 0.61, 7.5, 8.4, 9.1], "bonds_at_the_saddle": "C–H 1.48 Å", "log10_prefactor": 13.8}, {"step": "Rh(MeCp)(chd)* → Rh(MeCp)(chd)(g)", "rev-vdW-DF2": [1.35, 1.35, 3.0, 5.4, 7.1], "r²SCAN+rVV10": [1.73, 1.73, -1.1, 2.1, 4.3], "optB88-vdW": [1.36, 1.36, 2.8, 5.3, 7.0], "RPBE": [-0.51, 0.0, 13.0, 13.1, 13.1], "log10_prefactor": 17.3}], "NH3*": [{"step": "NH3* → NH3(g)", "rev-vdW-DF2": [1.14, 1.14, 4.3, 6.2, 7.5], "r²SCAN+rVV10": [1.26, 1.26, 3.0, 5.1, 6.5], "optB88-vdW": [1.13, 1.13, 4.4, 6.2, 7.5], "RPBE": [0.59, 0.59, 10.1, 11.0, 11.6], "log10_prefactor": 16.2}, {"step": "NH3* + NH* → 2 NH2*", "rev-vdW-DF2": [0.42, 1.15, 1.4, 3.3, 4.6], "r²SCAN+rVV10": [0.39, 1.19, 1.0, 2.9, 4.3], "optB88-vdW": [0.41, 1.15, 1.4, 3.3, 4.6], "RPBE": [0.48, 1.18, 1.1, 3.1, 4.4], "bonds_at_the_saddle": "N–H 1.21 Å, H–N 1.38 Å", "log10_prefactor": 13.4}, {"step": "NH3* + N* → NH2* + NH*", "values": "as above"}, {"step": "NH3* → NH2* + H*", "rev-vdW-DF2": [0.13, 1.37, -0.7, 1.6, 3.2], "r²SCAN+rVV10": [0.05, 1.38, -0.8, 1.5, 3.1], "optB88-vdW": [0.19, 1.42, -1.3, 1.1, 2.7], "RPBE": [0.29, 1.52, -2.3, 0.2, 2.0], "bonds_at_the_saddle": "N–H 1.43 Å", "log10_prefactor": 13.6}], "H2*": [{"step": "H2* → 2 H*", "rev-vdW-DF2": [-0.57, 0.02, 13.0, 13.1, 13.1], "r²SCAN+rVV10": [-0.62, 0.01, 13.0, 13.1, 13.1], "optB88-vdW": [-0.53, 0.04, 13.0, 13.1, 13.1], "RPBE": [-0.53, 0.03, 13.0, 13.1, 13.1], "bonds_at_the_saddle": "H–H 1.17 Å", "log10_prefactor": 13.3}, {"step": "H2* → H2(g)", "values": "as above"}], "(MeCp)*": [{"step": "(MeCp)* → cyclo[C(CH2)CHCHCHCH]* + H*", "rev-vdW-DF2": [-0.42, 0.38, 10.3, 10.8, 11.2], "r²SCAN+rVV10": [-0.51, 0.34, 10.8, 11.2, 11.5], "optB88-vdW": [-0.34, 0.47, 9.3, 10.0, 10.5], "RPBE": [-0.21, 0.56, 8.4, 9.3, 9.8], "bonds_at_the_saddle": "C–H 1.42 Å", "log10_prefactor": 14.1}], "chd*": [{"step": "chd* → cyclo[CH2CHCHCHCHCH]* + H*", "rev-vdW-DF2": [-0.62, 0.29, 10.2, 10.7, 11.1], "r²SCAN+rVV10": [-0.73, 0.28, 10.3, 10.8, 11.1], "optB88-vdW": [-0.52, 0.32, 9.9, 10.4, 10.8], "RPBE": [-0.45, 0.31, 10.0, 10.5, 10.9], "bonds_at_the_saddle": "C–H 1.14 Å", "log10_prefactor": 13.3}, {"step": "chd* → chd(g)", "rev-vdW-DF2": [2.4, 2.4, -7.2, -2.7, 0.4], "r²SCAN+rVV10": [2.81, 2.81, -11.5, -6.3, -2.7], "optB88-vdW": [2.3, 2.3, -6.1, -1.9, 1.1], "RPBE": [0.7, 0.7, 11.0, 12.2, 13.1], "log10_prefactor": 18.4}]}, "the_precursor_alone": {"about": "One dose and purge of the precursor on the clean face at 400 °C, in rev-vdW-DF2's simulation.", "gases_given_off_less_taken_up_per_nm2": {"H2(g)": 6.8, "Rh(MeCp)(chd)(g)": -1.7, "C6H6(g)": 0.38, "chd(g)": 0.0058}, "left_on_each_nm2": {"CCHCHC*": 2.4, "CCHCHCHC*": 1.7}, "one_of_its_routes": "Rh(MeCp)(chd)(g) → Rh(s) + C6H6(g) + CCHCHCHC* + 1/4 CCHCHC* + 11/4 H2(g)", "steps": [{"step": "Rh(MeCp)(chd)(g) → Rh(MeCp)(chd)*", "values": "as above"}, {"step": "Rh(MeCp)(chd)* → Rh(cyclo[C(CH2)CHCHCHCH])(chd)* + H*", "values": "as above"}, {"step": "Rh(cyclo[C(CH2)CHCHCHCH])(chd)* → Rh(chd)* + cyclo[C(CH2)CHCHCHCH]*", "values": "as above"}, {"step": "Rh(chd)* → Rh(cyclo[CH2CHCHCHCHCH])* + H*", "values": "as above"}, {"step": "Rh(cyclo[CH2CHCHCHCHCH])* → Rh* + cyclo[CH2CHCHCHCHCH]*", "values": "as above"}, {"step": "cyclo[CH2CHCHCHCHCH]* → C6H6* + H*", "values": "as above"}, {"step": "cyclo[C(CH2)CHCHCHCH]* → cyclo[C(CH)CHCHCHCH]* + H*", "values": "as above"}, {"step": "C6H6* → C6H6(g)", "rev-vdW-DF2": [2.39, 2.39, -7.8, -3.4, -0.4], "r²SCAN+rVV10": [2.81, 2.81, -12.3, -7.1, -3.5], "optB88-vdW": [2.21, 2.21, -5.9, -1.8, 1.0], "RPBE": [0.61, 0.61, 11.1, 12.2, 13.0], "log10_prefactor": 17.6}, {"step": "cyclo[C(CH)CHCHCHCH]* → cyclo[C(C)CHCHCHCH]* + H*", "values": "as above"}, {"step": "cyclo[C(C)CHCHCHCH]* → cyclo[C(C)CCHCHCH]* + H*", "values": "as above"}, {"step": "cyclo[C(C)CCHCHCH]* → CCHCHCHCC*", "values": "as above"}, {"step": "CCHCHCHCC* → CCHCHCHC* + C*", "values": "as above"}, {"step": "C* + H* → CH*", "times": "1/2", "values": "as above"}, {"step": "CH* + C* → CHC*", "times": "1/4", "rev-vdW-DF2": [0.45, 1.33, -1.1, 1.3, 3.1], "r²SCAN+rVV10": [0.57, 1.42, -2.1, 0.5, 2.4], "optB88-vdW": [0.45, 1.31, -1.0, 1.5, 3.2], "RPBE": [0.42, 1.3, -0.8, 1.6, 3.3], "bonds_at_the_saddle": "C–C 2.29 Å", "log10_prefactor": 13.0}, {"step": "CHC* + CH* → CHCHC*", "times": "1/4", "values": "as above"}, {"step": "CHCHC* + C* → CCHCHC*", "times": "1/4", "values": "as above"}, {"step": "2 H* → H2*, with no saddle by assumption", "times": "11/4", "values": "as above"}, {"step": "H2* → H2(g)", "times": "11/4", "values": "as above"}, {"step": "Rh* → Rh(s)", "values": "as above"}]}, "by_thermodynamics": {"about": "Each reactant's most favourable overall reaction by itself or with the film, whatever its rate, among the calculated solids and this network's gases, by rev-vdW-DF2's free energy at 300 °C.", "Rh(MeCp)(chd)": {"reaction": "Rh(MeCp)(chd)(g) → Rh(s) + 33/4 C(s) + 15/4 CH4(g)", "electronic energy, and free energy at 200, 300 and 400 °C with each gas at 1 bar, in eV": {"rev-vdW-DF2": [-4.95, -6.7, -7.03, -7.34], "r²SCAN+rVV10": [-5.11, -6.86, -7.19, -7.49], "optB88-vdW": [-5.15, -6.9, -7.22, -7.53], "RPBE": [-4.02, -5.77, -6.1, -6.41]}, "agreement": "The functionals agree on the sign at 300 °C, where they differ by up to 1.12 eV, or 16% of its mean size."}, "NH3": {"reaction": "NH3(g) → 3/2 H2(g) + 1/2 N2(g)", "electronic energy, and free energy at 200, 300 and 400 °C with each gas at 1 bar, in eV": {"rev-vdW-DF2": [0.84, -0.01, -0.12, -0.24], "r²SCAN+rVV10": [0.99, 0.14, 0.03, -0.09], "optB88-vdW": [0.77, -0.08, -0.19, -0.31], "RPBE": [0.8, -0.05, -0.16, -0.28]}, "agreement": "The functionals disagree on the sign at 300 °C, where they differ by up to 0.22 eV, or 176% of its mean size."}, "H2": "none"}, "decomposition_in_the_gas": {"method": "Single points in Gaussian bases in our DFT code, on PBE0-D3(BJ) structures, for the single steps that a search with the learned potential OrbMol-v2 found likeliest. Saddles have transition-state theory's rates, and bonds that break without one a ceiling, from rejoining at every collision. The rates are for 10 Pa of the vapour in 100 Pa of N2, and are forward ones alone, so less is lost where the products rejoin. Surfaces, chains and routes of several steps aren't counted, and can be far faster. Against 5 measured rates of silanes' and aluminium alkyls' eliminations at high pressure, the rates were off by a mean factor of 18.1 in ωB97M-V, 19.8 in PBE0-D3(BJ) and 86.0 in r²SCAN-D4. As free-energy barriers, in ωB97M-V, 8 differences between them of over 0.2 eV (0.68 on average) were 29% off, and 100% had the right sign. So ωB97M-V missed our pass mark (tenfold, with differences under 50% off and 85% right in sign). No transition metal's rate was checked, nor the slowing at low pressure. These rates aren't in the simulation.", "Rh(MeCp)(chd)": {"fastest_at_400_°C": "Rh(MeCp)(chd) → Rh(MeCp) + chd", "doubts": ["A cyclic diene can pass its hydrogens to the metal and on to another ligand, or lose them as H2, in several steps, which the total lacks.", "Some of these results are doubtful; see the notes after them."], "log10 of a ceiling on the calculated channels' forward rate per second at 200, 300 and 400 °C": {"ωB97M-V": [-13.5, -7.5, -3.3], "PBE0-D3(BJ)": [-15.7, -9.3, -4.8], "r²SCAN-D4": [-18.0, -11.2, -6.4], "ωB97M(2)": [-20.7, -13.4, -8.3], "CCSD(T)": [-19.2, -12.2, -7.3]}, "notes_on_the_results": {"doubts": ["The fastest channel, Rh(MeCp)(chd) → Rh(MeCp) + chd, needs a change of spin, so its real rate may be lower by many powers of ten.", "ωB97M-V's energy of Rh(MeCp)(chd) → Rh(MeCp) + chd is 52 kJ/mol below CCSD(T)'s 373 (both electronic), so the main value is unsure."]}}, "NH3": {"fastest_at_400_°C": "NH3 → NH2 + H", "log10 of a ceiling on the calculated channels' forward rate per second at 200, 300 and 400 °C": {"ωB97M-V": [-38.2, -29.6, -23.6], "PBE0-D3(BJ)": [-36.8, -28.6, -22.7], "r²SCAN-D4": [-36.3, -28.1, -22.3], "ωB97M(2)": [-38.4, -29.8, -23.8], "CCSD(T)": [-37.9, -29.4, -23.5]}}, "H2": {"fastest_at_400_°C": "H2 → 2 H", "log10 of a ceiling on the calculated channels' forward rate per second at 200, 300 and 400 °C": {"ωB97M-V": [-39.8, -31.6, -25.8], "PBE0-D3(BJ)": [-38.0, -30.1, -24.5], "r²SCAN-D4": [-39.4, -31.3, -25.6], "ωB97M(2)": [-39.8, -31.6, -25.8], "CCSD(T)": [-40.2, -31.9, -26.1]}}}}, "simulated_growth": {"about": "Simulated every 25 °C. Growth is the metal's atoms a nm² in the last cycle, and counts from 0.15. It's unlimited, as in chemical vapour deposition, if it's over 30 or if a dose of the precursor by itself still deposits over a quarter as much after 200 to 1,900 s of it, on the shared steps, which lack any traps or routes that this cycle's add. That deposit may then still be changing, by tenfold or more. What one reactant deposits otherwise is named at about that share, and etching is a net loss of the metal. Such rates assume an endless supply of gas. Self-limited growth needn't be saturated, since the cycle may clear the residues that stop a reactant by itself. A window is where growth is self-limited, the metal's share of the deposit is within 9 at.% of the film's, the precursor doesn't go on depositing with its residues, and no foreign solid is named. One is named only if it's favoured at the end of every dose (in unlimited growth, of the precursor's), among the elements and the incomplete set of compounds, nearly all binary, that were calculated. The face also has to hold over one atom a nm² of each of its foreign elements, even if only in whole ligands, so a solid may be favoured within a window too. Of several, the one that gains most for each of its atoms is named, though another may be more stable. Wherever growth passed those tests as self-limited, up to five cycles were also run with the precursor's dose 100 times as long, and likewise with that of any co-reactant with Al or Zn. The precursor's part of a deposit is its metal, and that co-reactant's is all the rest. Unless that part was then under 4.5 atoms a nm², or under 7.5 times the usual growth, whole runs followed with the dose 10 and 100 times as long, and one that swings gives its mean. A rise from one length to the next is steep if each usual dose's length adds over 0.15 atoms a nm², and over a quarter of the usual growth. Growth doesn't count as self-limited where that part passes 45 atoms a nm² (80 for the precursor on a metal, with a co-reactant of Si or B, or with one of Al or Zn where the precursor alone deposits under 0.15) with or after a steep rise, even if it then levels off. Where the hundredfold dose gave under 45, but over 13.5 and over 22.5 times the usual growth, a dose 1,000 times as long was run too, which counts only if its own rise is steep. All those runs start from the clean face, which a longer dose can poison sooner, so a rise can be missed. The amounts are given up to 400 °C, and not for the further runs. All four functionals put every checked deposition from a halide, a carbonyl or RuO4 too far uphill, by about half of its enthalpy's mean size, so a lack of growth, or etching, may be false even where they agree.", "doubt": "The precursor's carbon has no sink in the model's main runs, so any that stays shuts the face, and limits the growth by assumption. A lack of deposition by the precursor alone, or a window's upper end, is therefore no sign that it's stable. In the other limit, if its carbon can also become graphite with no barrier, which may be too easy, the precursor alone first goes on depositing at 375 °C in rev-vdW-DF2. Only bare C atoms and chains become graphite, so any other fragments can jam the face, and delay that by over 100 K.", "rev-vdW-DF2": {"outcomes": {"50 to 250 °C": "no growth of Rh, with solid C favoured", "275 °C": "no growth of Rh", "300 °C": "no growth of Rh, with solid C favoured", "325 to 350 °C": "self-limited growth, with solid C favoured", "375 to 650 °C": "self-limited growth"}, "°C": [100, 150, 200, 250, 300, 350, 400], "Rh in a cycle": [0, 0, 0, 0, 0.13, 1.7, 1.7], "Rh from the precursor alone, with no sink for its carbon": [0, 0, 0, 0, 0, 0, 0], "Rh from the precursor alone, if its residues can form solids, and its carbon graphite, with no barrier": [0, 0, 0, 0, 0, 0, 2.4], "C left in broken ligands by its first dose": [17, 18, 19, 19, 19, 18, 18], "at_300_°C_where_the_cycles_give_no_growth": {"left_on_each_nm2": {"CCHCHCHC*": 3.6, "N*": 1.3, "C*": 0.19}, "most_limiting_step": "CCHCHCHC* → CHCHCHC* + C*, in the dose and purge of H2. Its barrier on the bare face is 1.68 eV. Made ten times faster both ways, it raises the growth a few cycles later from 0.13 to 1.2, the most of 33 tried that pile up no residue. Over the last 20 of 200 more cycles the mean growth is 1.2 with that haste, and 0.13 without."}}, "r²SCAN+rVV10": {"outcomes": {"50 to 125 °C": "no growth of Rh, with solid C favoured", "150 °C": "no growth of Rh", "175 to 225 °C": "no growth of Rh, with solid C favoured", "250 to 300 °C": "no growth of Rh", "325 to 650 °C": "self-limited growth"}, "°C": [100, 150, 200, 250, 300, 350, 400], "Rh in a cycle": [0.0055, 0, 0, 0, 0.12, 2.3, 2.1], "Rh from the precursor alone, with no sink for its carbon": [0, 0, 0, 0, 0, 0, 0], "Rh from the precursor alone, if its residues can form solids, and its carbon graphite, with no barrier": [0.013, 0, 0, 0, 0, 0, 2.7], "still_changing_in_the_last_cycle": "100 °C", "C left in broken ligands by its first dose": [18, 18, 19, 19, 19, 19, 19], "at_300_°C_where_the_cycles_give_no_growth": {"left_on_each_nm2": {"CCHCHCHC*": 3.6, "N*": 0.59, "C*": 0.12}, "most_limiting_step": "CCHCHCHC* → CHCHCHC* + C*, in the dose and purge of H2. Its barrier on the bare face is 1.68 eV. Made ten times faster both ways, it raises the growth a few cycles later from 0.12 to 1.8, the most of 27 tried that pile up no residue. Over the last 20 of 200 more cycles the mean growth is 1.8 with that haste, and 0.12 without."}}, "optB88-vdW": {"outcomes": {"50 to 300 °C": "no growth of Rh, with solid C favoured", "325 to 350 °C": "self-limited growth, with solid C favoured", "375 to 650 °C": "self-limited growth"}, "°C": [100, 150, 200, 250, 300, 350, 400], "Rh in a cycle": [0, 0, 0, 0, 0.14, 1.9, 1.9], "Rh from the precursor alone, with no sink for its carbon": [0, 0, 0, 0, 0, 0, 0], "Rh from the precursor alone, if its residues can form solids, and its carbon graphite, with no barrier": [0, 0, 0, 0, 0, 0.021, 2.7], "C left in broken ligands by its first dose": [16, 17, 19, 19, 19, 19, 18], "at_300_°C_where_the_cycles_give_no_growth": {"left_on_each_nm2": {"CCHCHCHC*": 3.6, "N*": 1.2, "C*": 0.1}, "most_limiting_step": "CCHCHCHC* → CHCHCHC* + C*, in the dose and purge of H2. Its barrier on the bare face is 1.69 eV. Made ten times faster both ways, it raises the growth a few cycles later from 0.14 to 1.2, the most of 38 tried that pile up no residue. Over the last 20 of 200 more cycles the mean growth is 1.2 with that haste, and 0.14 without."}}, "RPBE": {"outcomes": {"50 to 650 °C": "no growth of Rh"}, "°C": [100, 150, 200, 250, 300, 350, 400], "Rh in a cycle": [0, 0, 0, 0, 0, 0, 0], "Rh from the precursor alone, with no sink for its carbon": [0, 0, 0, 0, 0, 0, 0], "Rh from the precursor alone, if its residues can form solids, and its carbon graphite, with no barrier": [0, 0, 0, 0, 0, 0, 0], "C left in broken ligands by its first dose": [0, 0, 0, 0, 0, 0, 0], "at_400_°C_where_the_cycles_give_no_growth": {"left_on_each_nm2": {"N*": 1.5}, "most_limiting_step": "Rh(MeCp)(chd)* → Rh(cyclo[C(CH2)CHCHCHCH])(chd)* + H*, in the dose and purge of Rh(MeCp)(chd). Its barrier on the bare face is 0.53 eV. Made ten times faster both ways, it raises the growth a few cycles later from 7.6e-07 to 5.6e-06, the most of 42 tried that pile up no residue. Over the last 20 of 200 more cycles the mean growth is 5.6e-06 with that haste, and 7.6e-07 without."}}, "rev-vdW-DF2, if every adsorbate crowds every other": {"50 to 325 °C": "no growth of Rh, with solid C favoured", "350 to 375 °C": "self-limited growth, with solid C favoured", "400 to 650 °C": "self-limited growth"}}, "one_simulated_cycle": {"about": "Cycle 3 of rev-vdW-DF2's simulation at 400 °C, on each nm². Only the largest amounts are given.", "doses": [{"dose": "Rh(MeCp)(chd)", "gases_given_off_less_taken_up": {"H2(g)": 6.8, "Rh(MeCp)(chd)(g)": -1.7, "C6H6(g)": 0.39, "chd(g)": 0.0058}, "left_after_its_purge": {"CCHCHC*": 2.4, "CCHCHCHC*": 1.7, "N*": 1.3}}, {"dose": "NH3", "gases_given_off_less_taken_up": {"H2(g)": 35, "NH3(g)": -26, "HCN(g)": 18, "N2(g)": 2.0}, "left_after_its_purge": {"N*": 4.8}}, {"dose": "H2", "gases_given_off_less_taken_up": {"H2(g)": -5.3, "NH3(g)": 3.5, "HCN(g)": 0.011}, "left_after_its_purge": {"N*": 1.3}}]}, "simulated_window_up_to_400_°C": {"rev-vdW-DF2": "375 to 400 °C", "r²SCAN+rVV10": "325 to 400 °C", "optB88-vdW": "375 to 400 °C", "RPBE": "none", "agreement": "The functionals disagree on whether there is one.", "rev-vdW-DF2, if every adsorbate crowds every other": "400 °C", "what the precursor's own deposition leaves of each window if its carbon can also become graphite with no barrier": {"rev-vdW-DF2": "none", "r²SCAN+rVV10": "325 to 375 °C", "optB88-vdW": "none"}, "caveat": "Within rev-vdW-DF2's window, a long dose of the precursor by itself favours solid C. It might go on decomposing on that solid, which the model can't show, so a real window may end far lower.", "solids_within_a_cycle": "At 400 °C rev-vdW-DF2 favours solid C after Rh(MeCp)(chd), by 1.04 eV an atom. The model keeps such atoms on top, for another dose to remove, so a real film may be less pure, or that solid.", "self-limited growth, without the window's other conditions": {"rev-vdW-DF2": "325 to 400 °C", "r²SCAN+rVV10": "325 to 400 °C", "optB88-vdW": "325 to 400 °C", "RPBE": "none"}}}